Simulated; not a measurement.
{"material": "amorphous SiO₂/largely crystalline HfO₂ with an oxide layer of 75% Tc and 25% Nb", "family": "dipole layers between amorphous silica and largely crystalline hafnia", "design": {"dopant": "Nb", "codopant": "Tc", "share": 75}, "added_cations_1e14_per_cm2": {"Nb": 1.81, "Tc": 5.44}, "method": "Learned potentials made this structure. NEP89 quenched the two films, and PET-MAD relaxed them, and then, with every mass set to 25 u, melted the middle of the stack at 5000 K, held it at 3200 K for 4.5 ps, cooled it to 1400 K in 9 ps and then to 100 K, and relaxed it. r²SCAN at 500 eV (PAW, Γ point, dipole correction) then relaxed it for up to 12 steps, towards 0.12 eV/Å. Atoms tagged 0 stayed where the potentials put them, and those tagged 2 moved as one body. The undoped stacks' and crystalline oxides' values were calculated beforehand in the DFT code, with the same PAW files. A threshold shift is the vacuum step of a blank, which is the same stack with a layer of HfO₂, less this stack's. In trials with Tc alone, no chain of bonds joined the silica to the hafnia in 8 of 11 cells. The shift of such a cell is that of two separate faces with the oxide between them, and not of a bonded gate stack.", "check_against_measurements": "This method missed its check: for six elements, differences between mean shifts were 0.32 V off, where 0.25 was allowed and predicting no change gives 0.44. That supports a large change's direction, and not its size. The other quantities are unchecked. No measured shift was compared for Nb. No measured shift was compared for Tc.", "limits": "There is no silicon channel, gate metal or fixed charge, and the layer was put at the interface by hand. The potentials have no explicit long-range electrostatics. PET-MAD's energies favour large dipoles more than r²SCAN's do, so it probably exaggerates differences between layers. The slab's free faces can set its gap. The melt's height is fixed by an assumed volume for each oxide, which the added thickness mostly repeats.", "note": "This is one small glass. Its step scatters from glass to glass by 0.6 to 1.2 V, depending on the layer, so only the mean of many is a prediction. A state's shares are as the DFT code divides it among the atoms, and another division would give other shares.", "zero_of_the_shifts": "The blank only adds HfO₂ to HfO₂, which should shift nothing, yet its vacuum step lies 0.26 ± 0.05 V from that of the stack with no layer, for an unknown cause. So the zero of these shifts is unsure by about that much, and those from the blank were mostly more negative than the measured ones.", "left_out_of_the_mean_because": "the gap was under 0.2 eV", "r2SCAN": {"vacuum_step_hafnia_less_silica_eV": -1.258, "slab_gap_eV": 0.031, "highest_filled_state_shares": {"Si": 0.01, "O": 0.45, "Hf": 0.01, "Tc": 0.52, "Nb": 0.01}, "lowest_empty_state_shares": {"Si": 0.01, "O": 0.46, "Hf": 0.01, "Tc": 0.51, "Nb": 0.01}, "threshold_shift_V": -0.436, "largest_force_left_eV_per_angstrom": 0.094, "dopants": {"Nb": {"effective_coordination_number": 4.95, "oxygen_bond_angstrom": 1.928, "share_of_its_oxygens_on_Si": 0.18, "share_of_its_oxygens_on_Hf": 0.64}, "Tc": {"effective_coordination_number": 3.89, "oxygen_bond_angstrom": 1.731, "share_of_its_oxygens_on_Si": 0.12, "share_of_its_oxygens_on_Hf": 0.38}}, "Si_O_Si_bridges": 42, "oxygens_on_one_Si": 12, "O_O_bonds": 1}, "structure_from_the_learned_potentials": {"cell_angstrom": [10.5, 10.5, 32.0], "elements": "Si O O O O O Si O O O O O Si Si O Si O O O Si O O O Si O Si Si Si O O Si Si O Si Si Si O O O Si Si O Si O O Si O O O O O Si O Si O O O O Si O Si O Si O O O O O O O O O O O O O O O Hf Hf O O O O O Hf Hf Hf Hf O O O O O O O Hf O Hf Hf O Hf O Hf Hf O O O O O Hf O O O O O O Hf O O O Hf O O Hf Hf O Hf O O Hf O Hf Hf O Hf O O O O O O Hf Hf O O O O O O O Tc O Nb O O O Nb O O O O Tc O O Tc O O Tc O O O Tc Tc O O O O", "tags": "1101111100111111100001001000011101100010000010000010101010100010111001111112221212212121112122112122222122211121121221121211111222122122111222111111111111111111111111111111111111", "positions_angstrom": [[0.025, 3.054, 11.372], [2.323, 5.186, 13.134], [5.498, 1.942, 7.937], [6.067, 8.378, 9.586], [5.876, 2.207, 12.15], [3.55, 7.808, 10.13], [2.478, 6.76, 9.554], [2.672, 4.625, 15.67], [8.62, 5.064, 6.838], [3.021, 6.167, 8.144], [3.993, 3.775, 11.568], [7.579, 3.98, 11.43], [4.981, 8.149, 10.777], [6.765, 3.444, 12.729], [5.9, 4.704, 13.267], [8.408, 6.839, 13.504], [5.32, 6.958, 11.854], [2.45, 4.68, 5.935], [6.457, 4.384, 8.166], [3.416, 8.642, 6.398], [3.221, 0.674, 7.577], [8.189, 5.793, 9.436], [1.993, 8.897, 7.194], [6.089, 3.212, 7.115], [5.858, 2.766, 16.763], [8.752, 9.887, 7.46], [2.376, 6.126, 6.629], [6.188, 8.374, 7.949], [5.011, 3.895, 6.112], [4.037, 1.614, 10.063], [2.547, 4.477, 11.716], [4.364, 2.196, 11.548], [9.232, 0.253, 6.16], [8.544, 5.159, 10.869], [2.784, 5.803, 14.559], [0.744, 7.982, 7.721], [3.233, 3.182, 7.93], [9.786, 8.64, 7.632], [1.078, 7.536, 9.254], [7.53, 5.58, 7.953], [8.826, 3.444, 6.739], [0.48, 1.343, 7.778], [0.002, 1.269, 6.218], [3.533, 9.895, 5.368], [2.268, 5.559, 10.579], [3.462, 3.5, 6.331], [7.404, 2.807, 6.267], [4.726, 8.61, 7.332], [8.807, 0.345, 8.779], [3.287, 2.171, 5.424], [1.735, 7.576, 19.325], [3.953, 1.818, 8.479], [9.907, 2.69, 12.798], [2.821, 0.724, 5.971], [1.603, 3.19, 11.538], [9.991, 2.781, 5.811], [8.534, 6.349, 11.98], [9.069, 2.975, 8.281], [5.548, 6.284, 13.33], [6.768, 6.92, 7.531], [9.789, 1.638, 8.838], [0.836, 6.633, 6.791], [8.219, 7.192, 19.059], [7.237, 9.408, 7.286], [3.524, 1.212, 12.543], [10.26, 1.835, 10.349], [10.004, 4.472, 10.8], [3.229, 7.18, 5.717], [1.272, 0.677, 5.457], [6.867, 7.018, 13.947], [0.149, 9.403, 11.366], [4.846, 9.574, 11.555], [0.142, 5.269, 17.226], [9.814, 6.925, 19.159], [4.23, 9.439, 20.638], [9.916, 5.405, 26.583], [1.859, 5.411, 26.622], [7.427, 3.663, 24.814], [4.681, 3.794, 22.574], [0.711, 0.156, 26.203], [5.883, 8.272, 22.17], [9.954, 3.655, 24.625], [1.86, 8.905, 26.622], [10.325, 8.517, 21.152], [4.661, 5.417, 26.564], [9.745, 10.368, 22.477], [3.292, 8.91, 25.087], [0.675, 1.53, 19.916], [1.463, 3.666, 16.921], [3.612, 2.012, 22.823], [4.662, 1.916, 26.565], [3.394, 5.312, 22.989], [9.953, 7.157, 24.626], [4.702, 7.162, 24.605], [9.763, 8.446, 16.504], [6.437, 2.832, 22.292], [8.544, 5.413, 25.11], [1.127, 0.029, 22.167], [8.544, 1.913, 25.11], [0.712, 7.158, 26.204], [7.43, 7.165, 24.814], [5.952, 0.165, 26.197], [4.661, 8.914, 26.561], [9.948, 3.826, 22.4], [0.713, 3.657, 26.204], [2.173, 0.157, 24.804], [4.701, 3.66, 24.609], [4.667, 9.594, 19.231], [8.508, 8.833, 22.973], [10.391, 0.353, 18.378], [5.954, 3.664, 26.197], [4.215, 6.626, 20.287], [7.739, 8.673, 18.541], [7.101, 5.415, 26.627], [0.783, 2.762, 21.57], [2.176, 3.66, 24.807], [9.917, 8.913, 26.582], [6.24, 9.104, 20.347], [4.271, 6.444, 14.316], [1.863, 1.906, 26.622], [8.773, 0.79, 15.756], [5.954, 7.165, 26.194], [8.688, 5.436, 22.956], [5.849, 5.686, 22.47], [4.164, 7.164, 22.458], [7.427, 6.965, 22.552], [9.259, 6.012, 14.581], [3.293, 1.91, 25.09], [7.104, 1.916, 26.632], [7.426, 0.166, 24.816], [9.016, 10.043, 17.372], [7.101, 8.916, 26.628], [3.292, 5.412, 25.09], [3.053, 0.278, 21.91], [2.173, 7.16, 24.803], [8.544, 8.916, 25.108], [3.385, 8.972, 22.96], [8.862, 1.957, 22.895], [0.504, 3.193, 18.738], [4.7, 0.163, 24.609], [9.921, 1.907, 26.578], [9.952, 0.153, 24.623], [10.49, 6.768, 15.918], [9.614, 4.766, 19.009], [4.194, 3.856, 20.508], [0.051, 3.003, 15.577], [4.714, 0.111, 16.799], [7.278, 0.662, 17.972], [1.722, 6.94, 15.037], [9.327, 0.822, 20.747], [10.363, 0.403, 13.744], [9.61, 9.8, 12.609], [6.459, 2.674, 19.581], [9.337, 2.107, 14.536], [5.114, 9.596, 14.204], [2.016, 7.104, 21.865], [2.513, 0.962, 20.127], [7.638, 2.013, 21.215], [0.172, 5.396, 20.842], [7.654, 2.905, 14.014], [2.495, 1.918, 17.1], [2.8, 0.19, 14.829], [3.07, 0.302, 16.541], [5.306, 5.072, 18.23], [2.592, 4.916, 18.465], [4.065, 5.152, 19.343], [6.802, 0.339, 21.017], [8.78, 3.579, 20.646], [0.797, 7.188, 20.651], [7.881, 5.75, 18.424], [9.134, 8.326, 13.556], [7.537, 7.311, 20.549], [3.883, 9.961, 13.13], [6.983, 2.382, 17.934], [8.225, 0.012, 11.997], [8.464, 3.265, 17.752], [2.249, 9.545, 17.28], [2.677, 8.81, 12.975]]}, "structure_after_r2SCAN": {"cell_angstrom": [10.5, 10.5, 32.0], "elements": "Si O O O O O Si O O O O O Si Si O Si O O O Si O O O Si O Si Si Si O O Si Si O Si Si Si O O O Si Si O Si O O Si O O O O O Si O Si O O O O Si O Si O Si O O O O O O O O O O O O O O O Hf Hf O O O O O Hf Hf Hf Hf O O O O O O O Hf O Hf Hf O Hf O Hf Hf O O O O O Hf O O O O O O Hf O O O Hf O O Hf Hf O Hf O O Hf O Hf Hf O Hf O O O O O O Hf Hf O O O O O O O Tc O Nb O O O Nb O O O O Tc O O Tc O O Tc O O O Tc Tc O O O O", "tags": "1101111100111111100001001000011101100010000010000010101010100010111001111112221212212121112122112122222122211121121221121211111222122122111222111111111111111111111111111111111111", "positions_angstrom": [[0.139, 3.199, 11.232], [2.356, 5.029, 13.143], [5.498, 1.942, 7.937], [6.101, 8.443, 9.578], [6.004, 2.284, 11.997], [3.576, 7.96, 10.009], [2.526, 6.844, 9.54], [2.699, 4.767, 15.706], [8.62, 5.064, 6.838], [3.021, 6.167, 8.144], [4.111, 3.839, 11.482], [7.746, 4.045, 11.359], [4.98, 8.238, 10.746], [6.869, 3.51, 12.61], [6.013, 4.764, 13.159], [8.417, 7.043, 13.362], [5.304, 6.965, 11.73], [2.45, 4.68, 5.935], [6.457, 4.384, 8.166], [3.416, 8.642, 6.398], [3.221, 0.674, 7.577], [8.213, 5.867, 9.391], [1.993, 8.897, 7.194], [6.089, 3.212, 7.115], [5.685, 3.166, 16.516], [8.752, 9.887, 7.46], [2.376, 6.126, 6.629], [6.188, 8.374, 7.949], [5.011, 3.895, 6.112], [4.054, 1.616, 10.057], [2.66, 4.513, 11.655], [4.456, 2.248, 11.505], [9.232, 0.253, 6.16], [8.661, 5.254, 10.798], [2.818, 5.822, 14.486], [0.744, 7.982, 7.721], [3.233, 3.182, 7.93], [9.786, 8.64, 7.632], [1.084, 7.539, 9.248], [7.53, 5.58, 7.953], [8.826, 3.444, 6.739], [0.48, 1.343, 7.778], [0.002, 1.269, 6.218], [3.533, 9.895, 5.368], [2.419, 5.738, 10.672], [3.462, 3.5, 6.331], [7.404, 2.807, 6.267], [4.726, 8.61, 7.332], [8.807, 0.345, 8.779], [3.287, 2.171, 5.424], [1.551, 7.823, 19.094], [3.953, 1.818, 8.479], [10.112, 3.03, 12.727], [2.821, 0.724, 5.971], [1.73, 3.266, 11.238], [9.991, 2.781, 5.811], [8.638, 6.456, 11.884], [9.069, 2.975, 8.281], [5.581, 6.323, 13.207], [6.768, 6.92, 7.531], [9.789, 1.638, 8.838], [0.836, 6.633, 6.791], [8.037, 7.457, 18.855], [7.237, 9.408, 7.286], [3.643, 1.378, 12.6], [10.235, 1.895, 10.354], [10.129, 4.607, 10.62], [3.229, 7.18, 5.717], [1.272, 0.677, 5.457], [6.873, 7.122, 13.8], [-0.067, 9.455, 11.003], [4.857, 9.615, 11.587], [0.063, 5.478, 17.085], [9.635, 7.203, 18.93], [4.002, 9.703, 20.437], [9.718, 5.718, 26.371], [1.661, 5.724, 26.41], [7.229, 3.975, 24.602], [4.532, 4.105, 22.364], [0.513, 0.468, 25.991], [5.69, 8.57, 21.972], [9.755, 3.967, 24.414], [1.662, 9.217, 26.41], [10.145, 8.797, 20.964], [4.462, 5.73, 26.352], [9.555, 10.672, 22.264], [3.093, 9.222, 24.876], [0.564, 1.763, 19.821], [1.393, 3.847, 16.882], [3.423, 2.334, 22.634], [4.464, 2.229, 26.354], [3.213, 5.611, 22.774], [9.755, 7.469, 24.414], [4.504, 7.474, 24.394], [9.86, 8.687, 16.352], [6.244, 3.061, 22.071], [8.346, 5.725, 24.898], [0.93, 0.42, 21.826], [8.345, 2.225, 24.898], [0.513, 7.47, 25.993], [7.231, 7.477, 24.603], [5.754, 0.478, 25.986], [4.462, 9.227, 26.35], [9.711, 4.097, 22.201], [0.514, 3.969, 25.993], [1.975, 0.47, 24.592], [4.503, 3.973, 24.397], [4.424, 9.848, 19.034], [8.307, 9.156, 22.765], [10.322, 0.535, 18.303], [5.755, 3.976, 25.985], [4.124, 6.959, 20.094], [7.604, 8.932, 18.296], [6.902, 5.727, 26.415], [0.598, 3.103, 21.396], [1.977, 3.973, 24.595], [9.718, 9.226, 26.37], [6.012, 9.353, 20.125], [4.3, 6.436, 14.183], [1.664, 2.219, 26.41], [8.986, 0.884, 15.535], [5.755, 7.477, 25.982], [8.498, 5.748, 22.751], [5.677, 5.982, 22.296], [3.966, 7.469, 22.232], [7.24, 7.277, 22.346], [9.319, 6.325, 14.467], [3.094, 2.222, 24.878], [6.905, 2.229, 26.42], [7.227, 0.479, 24.604], [9.013, 10.23, 17.209], [6.902, 9.228, 26.416], [3.093, 5.724, 24.878], [2.903, 0.594, 21.726], [1.974, 7.472, 24.591], [8.345, 9.228, 24.896], [3.166, 9.266, 22.755], [8.657, 2.24, 22.691], [0.305, 3.399, 18.609], [4.502, 0.475, 24.397], [9.722, 2.219, 26.366], [9.753, 0.466, 24.411], [10.574, 6.995, 15.802], [9.434, 5.014, 18.806], [4.23, 4.177, 20.284], [0.093, 3.186, 15.468], [4.62, 0.329, 16.637], [7.253, 0.97, 17.524], [1.782, 7.02, 14.86], [9.103, 1.124, 20.553], [10.327, 0.601, 13.321], [9.478, 9.993, 12.257], [6.363, 2.894, 19.278], [9.473, 2.256, 14.364], [4.893, 9.55, 14.243], [1.836, 7.378, 21.638], [2.456, 1.338, 19.962], [7.43, 2.282, 20.941], [-0.038, 5.688, 20.631], [7.751, 2.951, 13.884], [2.35, 2.043, 17.011], [2.624, 0.275, 14.752], [2.962, 0.449, 16.45], [5.046, 5.497, 17.881], [2.405, 5.102, 18.44], [3.949, 5.477, 19.14], [6.599, 0.592, 20.73], [8.569, 3.858, 20.436], [0.61, 7.456, 20.426], [7.68, 5.991, 18.286], [8.966, 8.606, 13.301], [7.359, 7.618, 20.342], [3.76, 10.043, 13.098], [6.858, 2.664, 17.597], [8.104, 0.232, 11.67], [8.328, 3.583, 17.418], [2.201, 9.682, 17.231], [2.454, 9.046, 12.722]]}, "run_times": ["melt and quench of 2 cells with the learned potential PET-MAD, 64 runs (178 atoms): 2,289 to 5,426 s each on 4 vCPUs (AMD EPYC, Intel Xeon).", "r²SCAN relaxation, 127 runs (178 atoms): 216 to 880 s each on 16 vCPUs (AMD EPYC, Intel Xeon).", "HSE06 single point, 4 runs (178 atoms): 954 to 1,669 s each on 16 vCPUs (AMD EPYC, Intel Xeon)."]}